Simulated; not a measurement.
{"formula": "MnGa4", "space_group": "Im-3m", "property": "relaxed structure and ground state", "method": {"name": "optB86b-vdW", "program": "VASP 6.6.1", "in_general": "The crystal is relaxed with density functional theory in VASP, a plane-wave PAW code, using optB86b-vdW, a nonlocal van der Waals functional, with spin. DFT starts from a learned potential's guess (PET-MAD or PET-OMat) where that lies near the starting structure, and from the starting structure too where the guess goes far. A few collinear magnetic orders are tried wherever a moment survives, and the relaxation keeps the starting symmetry unless such an order lowers it. All this is at 0 K, for perfectly ordered crystals, without zero-point energy, spin–orbit coupling or a Hubbard U. VASP gives the energies, forces and stresses, and our own optimiser moves the atoms and the cell, with the stress corrected for the finite cutoff.", "caveats": ["This functional's exchange is a GGA's, which makes a magnetic insulator's gap far too narrow, or closes it. In our test rev-vdW-DF2 gave NiCl₂ 1.0 eV, where HSE06 gave 4.2."]}, "notes": ["This functional's exchange is a GGA's, which makes a magnetic insulator's gap far too narrow, or closes it. In our test rev-vdW-DF2 gave NiCl₂ 1.0 eV, where HSE06 gave 4.2."], "structure": {"cell": {"a": 5.566}, "sites": [["Mn", "2a", 0, 0, 0], ["Ga", "8c", 0.25, 0.25, 0.25]], "relaxed_in": "optB86b-vdW", "starting_structure": "a calculated one from the Materials Project", "before_relaxation": {"space_group": "Im-3m", "cell": {"a": 5.544}, "sites": [["Mn", "2a", 0, 0, 0], ["Ga", "8c", 0.25, 0.25, 0.25]]}}, "values": {"volume_Å3_per_atom": 17.24, "density_g_per_cm3": 6.43, "formation_energy_eV_per_atom": -0.183, "band_gap_eV": 0.0, "magnetic_order": "antiferromagnetic", "net_spin_moment_μB_per_formula_unit": 0.0, "largest_atomic_spin_moment_μB": 1.15}, "notes_on_the_results": {"notes": ["Relaxed MnGa₄: space group Im-3m, 5 atoms in the primitive cell, 17.24 Å³ per atom, 6.43 g/cm³", "Neighbours: Mn has 8 Ga at 2.41 Å [cube]. Ga has 2 Mn at 2.41 Å (180° apart) and 6 Ga at 2.78 Å.", "Formation energy: −0.183 eV per atom, from antiferromagnetic γ-Mn (space group I4/mmm, not its usual form) and α-Ga (space group Cmce).", "Magnetism: antiferromagnetic, with no net moment. Spins are opposed in all of the Mn–Mn pairs at 4.82 Å and in none at 5.57 Å. The spins form alternating (100) layers, 2.8 Å apart. The moments within atomic spheres, whose radii are about 0.4 of each atom's shortest bond and so grow with it, are Mn ±1.15 μB.", "This is the lowest state found from eight collinear starts. On the structure relaxed from parallel spins, rougher runs with fewer k-points give the states these energies in meV per Mn, by the share of Mn–Mn pairs that are opposed: this order (all at 4.81 Å), −45; parallel (0.6 μB on Mn), 0; half at 4.81 Å (0.3 μB on Mn), +21; no moments, +32. With each relaxed and with the full k-points, this state lies 45 meV per Mn below parallel spins.", "Band gap (optB86b-vdW): none, so it is a metal. The density of states at the Fermi level, averaged over about 0.1 eV, is 0.30 per eV per atom."]}, "run_times": {"this_calculation": ["VASP, optB86b-vdW single point, 13 runs: from 22 s (5 atoms, 4×4×4 k-mesh, spin-polarised, light settings) to 2.8 min (10 atoms, 128 k-points, spin-polarised, light settings) on 16 vCPUs, summing to 17 min.", "VASP, optB86b-vdW single point (20 atoms, 4×4×4 k-mesh, spin-polarised, light settings): 2.6 min on 32 vCPUs (AMD EPYC).", "The learned potential PET-OMat, finite-difference Hessian to precondition DFT's relaxation, 3 runs: from 9 s (5 atoms) to 9 s (10 atoms) on 4 vCPUs (Intel Xeon), summing to 27 s.", "VASP, optB86b-vdW relaxation, 3 runs (spin-polarised): from 1.7 min (5 atoms, 6×6×6 k-mesh, 3 steps) to 5.5 min (10 atoms, 5×5×5 k-mesh, 5 steps) on 16 vCPUs, summing to 9.2 min.", "VASP, optB86b-vdW single point with band energies (10 atoms, 256 k-points, bands at 48 k-points, spin-polarised): 2.3 min on 16 vCPUs (Intel Xeon).", "Together these used 8.9 vCPU-hours."]}}